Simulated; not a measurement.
{"formula": "AcTiO2N", "space_group": "P2_1", "property": "relaxed structure and formation energy", "method": {"name": "r²SCAN", "program": "dft", "known_error": "On oxides and halides in our tests, it missed measured formation enthalpies by 0.07 eV per atom and volumes by 1% on average."}, "notes": ["A learned potential took the relaxation's first steps, and DFT finished it. No distortion of lower symmetry was looked for, except any that an order of spins or orbitals brings, so the crystal may be unstable against one.", "The values with spin–orbit coupling rest on a further run, with no atom moved. All the others leave it out.", "The hull is built from a list of measured and predicted phases of these elements, in the same method. Most of those were relaxed by a learned potential and then loosely by DFT, which in a few left the potential's cell as it was.", "In our tests the cohesive energies of 22 transition metals missed by 0.4 eV per atom on average, and a compound carries its elements' errors in proportion.", "A label such as Ac1 counts that element's sites, in the structure's order.", "Our list of phases has no other structure of this formula, so none was compared.", "Actinium has no stable isotope, so this crystal is radioactive.", "The gap in r²SCAN is typically 20 to 30% too narrow, by our tests."], "structure": {"cell": {"a": 5.651, "b": 5.646, "c": 8.092, "beta": 90.2}, "sites": [["Ac", "2a", 0.2444, 0, 0.2567], ["Ac", "2a", 0.2474, 0.0023, 0.7426], ["Ti", "2a", 0.2502, 0.4989, 0.0169], ["Ti", "2a", 0.2678, 0.5042, 0.4989], ["O", "2a", 0.0274, 0.2048, 0.495], ["O", "2a", 0.0334, 0.774, 0.9944], ["O", "2a", 0.2404, 0.4767, 0.7502], ["O", "2a", 0.4671, 0.208, 0.0054], ["N", "2a", 0.2467, 0.501, 0.2443], ["N", "2a", 0.4763, 0.7621, 0.5047]], "relaxed_in": "r²SCAN", "before_relaxation": {"source": "a guess, made by putting other elements into another crystal's structure, and relaxing or resizing it with learned potentials", "space_group": "P2_1", "cell": {"a": 5.623, "b": 5.623, "c": 8.104, "beta": 90.35}, "sites": [["Ac", "2a", 0.2458, 0, 0.2551], ["Ac", "2a", 0.2489, 0.0028, 0.7432], ["Ti", "2a", 0.2493, 0.4984, 0.0167], ["Ti", "2a", 0.2665, 0.5032, 0.4976], ["O", "2a", 0.0362, 0.1967, 0.4936], ["O", "2a", 0.0399, 0.7834, 0.9927], ["O", "2a", 0.2383, 0.4738, 0.7524], ["O", "2a", 0.4605, 0.2044, 0.006], ["N", "2a", 0.2473, 0.5045, 0.246], ["N", "2a", 0.4722, 0.7657, 0.5054]]}}, "values": {"formation_energy_eV_per_atom": -2.981, "energy_above_hull_meV_per_atom": 0, "cohesive_energy_eV_per_atom": 6.72, "band_gap_eV": 1.29, "gap_is_direct": true, "least_direct_gap_eV": 1.29, "density_g_per_cm3": 8.26, "volume_Å3_per_atom": 12.91, "magnetic_order": "none", "formation_energy_with_spin_orbit_eV_per_atom": -2.976, "band_gap_with_spin_orbit_eV": 1.28, "least_direct_gap_with_spin_orbit_eV": 1.28, "dimensions_of_bonding": 3, "is_polar": true, "nearest_neighbours_Å": {"Ti–N": 1.84, "Ti–O": 1.99, "Ac–O": 2.56}, "neighbours": {"Ac1 and Ac2": "8 O at 2.56 to 3.15 Å and 4 N at 2.69 to 2.94 Å [AcO₈N₄ cuboctahedron]", "Ti1": "1 N at 1.84 Å and 5 O at 1.99 to 2.16 Å [TiNO₅ octahedron, uneven bonds, angles 84 to 96°]", "Ti2": "3 N (1 at 1.87, 1 at 1.99 and 1 at 2.06 Å) and 3 O (1 at 2.02, 1 at 2.05 and 1 at 2.17 Å) [TiN₃O₃ octahedron, uneven bonds, angles 85 to 95°]", "O1 and O4": "2 Ti at 2.00 to 2.17 Å (163° apart) and 4 Ac (2 at 2.56 to 2.72 and 2 at 2.98 to 3.15 Å)", "O2 and O3": "2 Ti at 1.99 to 2.16 Å (166 to 170° apart) and 4 Ac at 2.68 to 3.07 Å", "N1": "2 Ti at 1.84 and 2.06 Å (176° apart) and 4 Ac at 2.79 to 2.86 Å", "N2": "2 Ti at 1.87 and 1.99 Å (172° apart) and 4 Ac at 2.69 to 2.94 Å"}, "shortest_distances_of_other_pairs_Å": {"Ac–Ti": 3.37, "Ti–Ti": 3.85, "Ac–Ac": 3.93}, "lowest_mixture_of_other_formulas": [{"formula": "Ac2TiO5", "space_group": "Pnma", "share_of_atoms": 0.4, "formation_energy_eV_per_atom": -3.641, "structure_is_by_analogy": true}, {"formula": "Ti8N9", "space_group": "P-1", "share_of_atoms": 0.319, "formation_energy_eV_per_atom": -1.872, "structure_is_from": "our own calculations"}, {"formula": "Ac2O3", "space_group": "P-3m1", "share_of_atoms": 0.25, "formation_energy_eV_per_atom": -3.6, "structure_is_from": "the Materials Project"}, {"formula": "N2", "space_group": "Pa-3", "share_of_atoms": 0.031, "formation_energy_eV_per_atom": -0.016, "structure_is_from": "the Materials Project"}], "energy_above_that_mixture_meV_per_atom": -28}, "notes_on_the_results": {"notes": ["Through its 8 O and 4 N, each Ac shares faces with 6 Ac and 8 Ti, and corners with 12 Ac. Through its 5 O and 1 N, Ti1 shares faces with 8 Ac, and corners with 6 Ti (Ti–N/O–Ti 163 to 176°). Through its 3 O and 3 N, Ti2 shares faces with 8 Ac, and corners with 6 Ti (Ti–N/O–Ti 163 to 176°).", "The formation energy is relative to fcc Ac, ω-Ti (lower in r²SCAN than its usual form), O₂ molecules and N₂ molecules.", "The relaxed crystal is itself among the listed phases, one built by analogy with a form of LaTiO₂N.", "No moments survive from a start with parallel spins.", "The band gap is direct, at Γ."]}, "run_times": {"relaxation_and_ground_state": ["The learned potential PET-MAD, first guess at the structure, which DFT may not use (20 atoms): 11 s on 4 vCPUs (AMD EPYC).", "r²SCAN single point, 2 runs (20 atoms): 26 s (24 k-points) and 2.6 min (36 k-points, spin-polarised) on 4 vCPUs (Intel Xeon).", "r²SCAN single point (20 atoms, 150 k-points): 47 s on 16 vCPUs (Intel Xeon).", "r²SCAN relaxation (20 atoms, 36 k-points, 9 steps): 1.9 min on 16 vCPUs (Intel Xeon).", "r²SCAN single point with band energies (20 atoms, 36 k-points, bands at 89 k-points): 51 s on 16 vCPUs (Intel Xeon).", "r²SCAN single point with band energies (20 atoms, 36 k-points, bands at 5 k-points): 52 s on 4 vCPUs (Intel Xeon).", "r²SCAN+SOC single point with band energies (20 atoms, 24 k-points, bands at 13 k-points): 2.1 min on 16 vCPUs (Intel Xeon).", "Together these used 1.8 vCPU-hours."]}}